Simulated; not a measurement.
{"material": "amorphous SiO₂/largely crystalline HfO₂ with an oxide layer of 75% Ho and 25% Nb", "family": "dipole layers between amorphous silica and largely crystalline hafnia", "design": {"dopant": "Nb", "codopant": "Ho", "share": 75}, "added_cations_1e14_per_cm2": {"Ho": 5.44, "Nb": 1.81}, "method": "Learned potentials made this structure. NEP89 quenched the two films, and PET-MAD relaxed them, and then, with every mass set to 25 u, melted the middle of the stack at 5000 K, held it at 3200 K for 4.5 ps, cooled it to 1400 K in 9 ps and then to 100 K, and relaxed it. r²SCAN in our DFT code at 500 eV (PAW, Γ point, dipole correction) then relaxed it for up to 12 steps, towards 0.12 eV/Å. Atoms tagged 0 stayed where the potentials put them, and those tagged 2 moved as one body. The undoped stacks' and crystalline oxides' values were calculated beforehand in our DFT code, with the same PAW files. A threshold shift is the vacuum step of a blank, which is the same stack with a layer of HfO₂, less this stack's. The learned potential is poor for open 4f shells, so it melted Y in place of Ho, and only the DFT relaxation tells the two apart. There Ho is trivalent, with its 4f electrons held in the core, so their levels are left out of the gap.", "check_against_measurements": "This method missed its check: for six elements, differences between mean shifts were 0.32 V off, where 0.25 was allowed and predicting no change gives 0.44. That supports a large change's direction, and not its size. The other quantities are unchecked. No measured shift was compared for Ho. No measured shift was compared for Nb.", "limits": "There is no silicon channel, gate metal or fixed charge, and the layer was put at the interface by hand. The potentials have no explicit long-range electrostatics. PET-MAD's energies favour large dipoles more than r²SCAN's do, so it probably exaggerates differences between layers. The slab's free faces can set its gap. The melt's height is fixed by an assumed volume for each oxide, which the added thickness mostly repeats.", "note": "This is one small glass. Its step scatters from glass to glass by 0.6 to 1.2 V, depending on the layer, so only the mean of many is a prediction. A state's shares are as our DFT code divides it among the atoms, and another division would give other shares.", "caution": "Some of these results are doubtful; see the notes after them.", "zero_of_the_shifts": "The blank only adds HfO₂ to HfO₂, which should shift nothing, yet its vacuum step lies 0.26 ± 0.05 V from that of the stack with no layer, for an unknown cause. So the zero of these shifts is unsure by about that much, and those from the blank were mostly more negative than the measured ones.", "threshold_shift_of_all_cells_V": {"mean": -0.393, "standard_error": 0.077, "cells": 127, "mean_from_the_stack_with_no_layer": -0.137}, "r2SCAN": {"vacuum_step_hafnia_less_silica_eV": -1.036, "slab_gap_eV": 3.526, "highest_filled_state_shares": {"Si": 0.0, "O": 0.95, "Hf": 0.05, "Ho": 0.0, "Nb": 0.0}, "lowest_empty_state_shares": {"Si": 0.0, "O": 0.31, "Hf": 0.06, "Ho": 0.01, "Nb": 0.62}, "threshold_shift_V": -0.748, "largest_force_left_eV_per_angstrom": 0.461, "dopants": {"Ho": {"effective_coordination_number": 5.22, "oxygen_bond_angstrom": 2.216, "share_of_its_oxygens_on_Si": 0.46, "share_of_its_oxygens_on_Hf": 0.57}, "Nb": {"effective_coordination_number": 4.21, "oxygen_bond_angstrom": 1.906, "share_of_its_oxygens_on_Si": 0.0, "share_of_its_oxygens_on_Hf": 0.78}}, "Si_O_Si_bridges": 42, "oxygens_on_one_Si": 12, "O_O_bonds": 0}, "structure_from_the_learned_potentials": {"cell_angstrom": [10.5, 10.5, 30.0], "elements": "Si Si Si O O Si O Si O O O O O Si O Si O Si O O O Si O O Si O O O O O Si Si Si O Si Si O Si O O O O Si O Si O O O O O Si Si O O O Si Si O O O Si O O Si O O O O O O O O O O Hf O Hf Hf Hf O O Hf O O O O O O Hf Hf O Hf Hf O O Hf Hf O O Hf Hf Hf O O O Hf O Hf O Hf Hf O O O O O Hf O O Hf O O O O O O O O O O Hf O O O O O Hf O O Hf O O O Hf O Ho O O Ho O O O Nb Ho O O Ho Ho O Ho O O O O O Nb", "tags": "0111111110000101010111011111001000110011111001111100000000010000100101112111222211211221122121221212212121112212111211221111212112112221212222211111111111111111111111", "positions_angstrom": [[6.223, 4.49, 6.825], [6.345, 4.392, 9.928], [8.563, 3.181, 11.447], [4.469, 5.65, 12.989], [9.456, 5.06, 14.745], [1.132, 5.793, 11.094], [0.892, 4.974, 9.703], [10.193, 6.271, 15.504], [0.983, 4.934, 12.426], [4.187, 0.811, 6.174], [7.568, 8.087, 6.276], [6.368, 3.982, 8.353], [7.666, 4.291, 6.077], [5.579, 6.428, 14.004], [9.73, 7.758, 7.757], [4.338, 1.228, 12.396], [4.166, 2.169, 8.368], [8.93, 0.327, 11.866], [9.373, 4.705, 8.011], [9.105, 1.88, 12.284], [3.337, 2.436, 12.511], [1.088, 8.692, 14.082], [4.89, 8.663, 6.629], [0.144, 7.339, 14.333], [8.115, 4.511, 14.016], [7.082, 5.867, 10.204], [4.923, 7.202, 10.858], [6.818, 8.796, 10.73], [3.679, 10.112, 8.468], [10.27, 10.38, 7.485], [7.188, 10.079, 9.663], [9.988, 9.17, 8.498], [6.169, 7.696, 7.085], [6.127, 0.39, 8.65], [6.362, 7.312, 10.192], [4.204, 5.845, 11.379], [9.416, 6.224, 5.727], [9.2, 7.764, 6.222], [9.582, 3.237, 10.211], [2.704, 6.181, 11.009], [6.216, 7.683, 13.27], [10.154, 10.094, 11.097], [0.682, 8.81, 10.933], [8.571, 9.499, 9.176], [10.389, 3.931, 9.024], [2.432, 8.42, 14.893], [7.6, 0.557, 10.883], [7.082, 3.226, 10.751], [0.29, 7.221, 10.92], [8.403, 9.875, 13.036], [9.216, 4.729, 6.381], [3.746, 9.859, 6.848], [6.428, 7.874, 8.708], [5.076, 3.48, 6.219], [2.205, 9.547, 6.307], [0.645, 10.102, 6.151], [0.906, 2.618, 6.482], [0.977, 9.071, 9.119], [0.717, 1.18, 5.679], [4.838, 4.612, 10.516], [3.995, 2.358, 6.748], [5.842, 6.102, 6.786], [2.51, 2.918, 6.356], [4.596, 0.791, 9.131], [4.578, 0.827, 10.752], [0.59, 2.769, 8.102], [10.373, 3.712, 5.805], [1.377, 8.907, 12.444], [10.183, 8.895, 5.456], [9.723, 2.994, 16.299], [4.055, 10.264, 13.08], [6.826, 5.449, 14.322], [9.737, 4.734, 22.722], [9.843, 3.743, 18.819], [6.579, 1.475, 15.0], [3.189, 3.856, 15.731], [0.988, 0.599, 23.015], [6.236, 8.508, 24.112], [2.732, 3.261, 24.114], [6.236, 9.981, 22.722], [4.642, 4.495, 17.859], [0.146, 1.705, 19.062], [6.236, 2.009, 22.529], [6.325, 2.532, 16.792], [4.607, 6.076, 20.827], [4.484, 1.964, 24.487], [0.986, 1.969, 24.487], [7.022, 3.183, 19.365], [6.134, 1.754, 20.436], [9.736, 3.263, 24.114], [2.738, 9.984, 22.728], [0.702, 5.271, 18.813], [6.233, 3.26, 24.113], [1.768, 3.552, 19.334], [0.986, 7.217, 24.487], [9.739, 8.512, 24.116], [2.955, 7.192, 20.333], [2.737, 2.011, 22.528], [8.987, 7.097, 16.229], [4.486, 0.597, 23.013], [4.484, 5.846, 23.007], [6.306, 7.643, 20.553], [6.239, 7.258, 22.525], [0.889, 2.036, 14.348], [7.982, 1.965, 24.485], [7.993, 10.273, 18.95], [8.531, 4.443, 12.446], [2.948, 2.446, 20.469], [7.987, 7.214, 24.48], [0.986, 5.851, 23.011], [5.919, 4.888, 19.42], [0.982, 4.411, 24.54], [7.791, 0.697, 20.898], [1.12, 6.261, 20.76], [1.283, 1.205, 20.672], [4.485, 4.406, 24.535], [8.054, 7.085, 18.05], [0.911, 1.139, 17.317], [9.742, 2.014, 22.53], [2.737, 8.51, 24.114], [7.507, 5.163, 17.767], [2.193, 9.02, 19.746], [7.376, 5.886, 20.707], [7.828, 9.018, 17.38], [7.984, 4.407, 24.536], [6.044, 6.952, 18.706], [9.739, 9.984, 22.727], [8.047, 8.438, 19.981], [0.835, 5.753, 16.577], [6.235, 4.731, 22.722], [4.265, 2.651, 16.98], [8.72, 1.483, 18.284], [4.488, 7.212, 24.48], [2.735, 7.261, 22.527], [9.747, 7.263, 22.528], [4.75, 3.403, 20.473], [7.985, 5.846, 23.009], [4.805, 6.908, 15.349], [2.733, 4.734, 22.725], [7.986, 0.596, 23.014], [4.488, 9.654, 24.539], [7.985, 9.656, 24.539], [0.988, 9.66, 24.544], [8.16, 3.302, 17.548], [3.995, 9.34, 17.553], [8.488, 9.098, 15.158], [9.996, 10.188, 19.432], [2.554, 6.298, 18.603], [6.194, 9.677, 12.637], [8.519, 0.758, 15.56], [3.514, 1.501, 18.595], [7.676, 3.08, 14.544], [10.391, 1.384, 15.705], [4.222, 9.495, 15.296], [4.298, 0.807, 20.926], [9.862, 6.82, 18.894], [3.36, 5.868, 16.612], [10.275, 8.324, 20.456], [5.942, 0.211, 19.065], [2.128, 3.625, 13.708], [5.853, 1.496, 13.039], [0.166, 9.856, 14.811], [4.526, 1.224, 15.6], [4.552, 8.658, 20.372], [6.386, 9.904, 14.883], [3.811, 10.045, 19.179]]}, "structure_after_r2SCAN": {"cell_angstrom": [10.5, 10.5, 30.0], "elements": "Si Si Si O O Si O Si O O O O O Si O Si O Si O O O Si O O Si O O O O O Si Si Si O Si Si O Si O O O O Si O Si O O O O O Si Si O O O Si Si O O O Si O O Si O O O O O O O O O O Hf O Hf Hf Hf O O Hf O O O O O O Hf Hf O Hf Hf O O Hf Hf O O Hf Hf Hf O O O Hf O Hf O Hf Hf O O O O O Hf O O Hf O O O O O O O O O O Hf O O O O O Hf O O Hf O O O Hf O Ho O O Ho O O O Nb Ho O O Ho Ho O Ho O O O O O Nb", "tags": "0111111110000101010111011111001000110011111001111100000000010000100101112111222211211221122121221212212121112212111211221111212112112221212222211111111111111111111111", "positions_angstrom": [[6.223, 4.49, 6.825], [6.324, 4.425, 9.922], [8.532, 3.218, 11.451], [4.361, 5.748, 12.953], [9.296, 5.465, 14.624], [1.031, 5.86, 11.045], [0.856, 5.039, 9.646], [10.075, 6.64, 15.38], [0.741, 5.023, 12.355], [4.187, 0.811, 6.174], [7.568, 8.087, 6.276], [6.368, 3.982, 8.353], [7.666, 4.291, 6.077], [5.331, 6.74, 13.903], [9.73, 7.758, 7.757], [4.27, 1.56, 12.315], [4.166, 2.169, 8.368], [8.904, 0.356, 11.813], [9.373, 4.705, 8.011], [9.019, 1.901, 12.298], [3.263, 2.769, 12.274], [1.071, 8.957, 14.0], [4.89, 8.663, 6.629], [0.196, 7.568, 14.204], [7.949, 4.912, 13.952], [7.044, 5.905, 10.235], [4.834, 7.191, 10.764], [6.722, 8.845, 10.74], [3.679, 10.112, 8.468], [10.27, 10.38, 7.485], [7.178, 10.068, 9.64], [9.988, 9.17, 8.498], [6.169, 7.696, 7.085], [6.127, 0.39, 8.65], [6.299, 7.345, 10.192], [4.132, 5.848, 11.331], [9.416, 6.224, 5.727], [9.2, 7.764, 6.222], [9.603, 3.278, 10.255], [2.62, 6.156, 11.021], [5.498, 8.179, 13.266], [10.153, 10.177, 11.05], [0.689, 8.891, 10.895], [8.571, 9.499, 9.176], [10.389, 3.931, 9.024], [2.398, 8.736, 14.847], [7.593, 0.606, 10.811], [7.083, 3.25, 10.703], [0.246, 7.315, 10.91], [8.303, 9.851, 12.898], [9.216, 4.729, 6.381], [3.746, 9.859, 6.848], [6.428, 7.874, 8.708], [5.076, 3.48, 6.219], [2.205, 9.547, 6.307], [0.645, 10.102, 6.151], [0.906, 2.618, 6.482], [0.977, 9.071, 9.119], [0.717, 1.18, 5.679], [4.811, 4.616, 10.501], [3.995, 2.358, 6.748], [5.842, 6.102, 6.786], [2.51, 2.918, 6.356], [4.596, 0.791, 9.131], [4.61, 0.927, 10.744], [0.59, 2.769, 8.102], [10.373, 3.712, 5.805], [1.433, 9.066, 12.355], [10.183, 8.895, 5.456], [9.704, 3.377, 16.039], [3.964, 10.655, 13.062], [6.795, 6.035, 13.888], [9.547, 5.263, 22.485], [9.624, 4.179, 18.544], [6.434, 1.831, 14.914], [2.989, 4.15, 15.577], [0.798, 1.128, 22.778], [6.047, 9.036, 23.875], [2.543, 3.79, 23.877], [6.047, 10.51, 22.486], [4.461, 4.841, 17.653], [-0.067, 2.153, 18.874], [6.047, 2.538, 22.292], [6.131, 2.778, 16.739], [4.422, 6.568, 20.602], [4.295, 2.493, 24.25], [0.797, 2.498, 24.25], [6.866, 3.652, 19.118], [5.963, 2.239, 20.192], [9.547, 3.792, 23.878], [2.548, 10.513, 22.492], [0.48, 5.698, 18.634], [6.044, 3.789, 23.877], [1.541, 3.984, 19.123], [0.797, 7.746, 24.251], [9.55, 9.041, 23.879], [2.735, 7.641, 20.12], [2.547, 2.54, 22.292], [8.892, 7.536, 16.054], [4.297, 1.126, 22.777], [4.295, 6.375, 22.771], [6.084, 8.126, 20.301], [6.05, 7.787, 22.288], [0.947, 2.222, 14.206], [7.793, 2.494, 24.249], [7.8, 10.743, 18.746], [8.405, 4.432, 12.484], [2.76, 2.932, 20.254], [7.798, 7.743, 24.244], [0.796, 6.38, 22.775], [5.741, 5.327, 19.191], [0.793, 4.94, 24.304], [7.63, 1.225, 20.668], [0.912, 6.718, 20.572], [1.112, 1.662, 20.472], [4.296, 4.934, 24.298], [7.871, 7.511, 17.86], [0.767, 1.497, 17.195], [9.553, 2.542, 22.294], [2.548, 9.039, 23.877], [7.343, 5.602, 17.506], [1.917, 9.435, 19.523], [7.176, 6.375, 20.45], [7.676, 9.454, 17.194], [7.795, 4.936, 24.3], [5.844, 7.404, 18.467], [9.549, 10.513, 22.491], [7.854, 8.899, 19.779], [0.646, 6.089, 16.493], [6.046, 5.26, 22.485], [4.09, 2.978, 16.804], [8.546, 1.912, 17.98], [4.298, 7.741, 24.244], [2.546, 7.79, 22.29], [9.558, 7.792, 22.291], [4.567, 3.881, 20.256], [7.796, 6.375, 22.773], [4.704, 6.999, 15.36], [2.544, 5.262, 22.489], [7.797, 1.125, 22.778], [4.299, 10.183, 24.302], [7.796, 10.185, 24.303], [0.799, 10.188, 24.307], [7.978, 3.737, 17.202], [3.806, 9.829, 17.385], [8.44, 9.518, 15.068], [9.789, 10.671, 19.276], [2.373, 6.677, 18.442], [6.081, 10.008, 12.524], [8.446, 1.195, 15.27], [3.298, 1.943, 18.409], [7.389, 3.711, 14.848], [10.327, 1.75, 15.542], [4.211, 9.765, 15.137], [4.101, 1.285, 20.69], [9.674, 7.277, 18.707], [3.129, 6.133, 16.477], [10.078, 8.789, 20.229], [5.78, 0.66, 18.885], [2.061, 3.86, 13.568], [5.786, 1.878, 12.942], [0.086, 10.12, 14.645], [4.408, 1.532, 15.438], [4.311, 9.128, 20.154], [6.355, 10.284, 14.734], [3.528, 10.49, 19.006]]}, "notes_on_the_results": {"known_limit": "Where our DFT code holds a lanthanide's 4f shell in the core, it uses pslibrary's PAW files with an added f projector. That projector was set by agreement with VASP, so a repeat in VASP isn't wholly independent. "}, "run_times": ["melt and quench of 2 cells with the learned potential PET-MAD, 64 runs (166 atoms): 2,017 to 4,886 s each on 4 vCPUs (AMD EPYC, Intel Xeon).", "r²SCAN relaxation in our DFT code, 128 runs (166 atoms): 128 to 1,450 s each on 16 vCPUs (AMD EPYC, Intel Xeon).", "HSE06 single point in our DFT code, 4 runs (166 atoms): 413 to 630 s each on 16 vCPUs (AMD EPYC)."]}